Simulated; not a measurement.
{"formula": "Na2BiAsTe4", "space_group": "P2/m", "property": "refractive index and optical absorption", "method": {"name": "r²SCAN with spin–orbit coupling, by independent particles, with the shift that would give HSE06's gap without the coupling, and without excitons, local fields or phonons", "program": "dft", "known_error": "In our tests it missed 15 measured gaps of compounds of Tl, Pb or Bi by 0.4 eV on average, mostly too low, and eight refractive indices were 4% too high."}, "notes": ["Each transition is smeared by 0.1 eV, which limits how well an onset is placed.", "The remaining notes are on the crystal's structure and ground state.", "Without spin–orbit coupling, the gap in r²SCAN+rVV10 of a compound of Pb, Bi or Po can be far wider than the real one, as it is in PbTe and Bi₂Te₃.", "With spin–orbit coupling a gap in r²SCAN+rVV10 is usually too narrow, so it needn't be nearer the real one than the gap without."], "structure": {"cell": {"a": 7.52, "b": 4.314, "c": 7.888, "beta": 108.33}, "sites": [["Na", "1a", 0, 0, 0], ["Na", "1e", 0.5, 0.5, 0], ["Bi", "1f", 0, 0.5, 0.5], ["As", "1g", 0.5, 0, 0.5], ["Te", "2m", 0.2628, 0, 0.7333], ["Te", "2n", 0.2768, 0.5, 0.2778]], "relaxed_in": "r²SCAN+rVV10", "starting_structure": "a calculated one from the Alexandria database"}, "values": {"refractive_index_at_long_wavelengths": 4.11, "electronic_permittivity": 16.9, "refractive_index_at_589_nm": 5.14, "refractive_index_at_589_nm_by_polarisation": {"nearly perpendicular to the ab plane": 4.76, "along b": 5.3, "at 8° from a": 5.44}, "birefringence_at_long_wavelengths": 0.787, "birefringence_at_589_nm": 0.688, "abbe_number": null, "onset_of_direct_absorption_at_1_per_μm_eV": 1.16, "onset_above_band_gap_eV": 0.22, "onset_of_direct_absorption_at_10_per_μm_eV": 1.38, "direct_absorption_at_589_nm_per_μm": 37, "efficiency_of_an_ideal_solar_cell_0.5_μm_thick_by_direct_absorption_percent": 25.1}, "ground_state": {"method": "r²SCAN+rVV10", "program": "dft", "energy_above_hull_meV_per_atom": 38, "magnetic_order": "none"}, "notes_on_the_results": {"notes": ["Every transition is moved up by 0.22 eV, which without the coupling would make the least direct gap 1.52 eV, as in HSE06. The coupling narrows r²SCAN's least direct gap by 0.40 eV, to 0.90 eV, which the shift makes 1.12 eV. It narrows r²SCAN's band gap by 0.21 eV, and the same change turns the 1.15 eV in HSE06 into 0.94 eV.", "Some polarisation reaches 1 per μm at 1.13 eV, and at 1.38 eV all of them do, a spread of 0.25 eV. The first polarisation lies along a and the last perpendicular to the ab plane, 90° apart.", "Up to 8 eV, the mean ε₂, smoothed by 0.1 eV, has a peak of 28 at 2.6 eV.", "Light of 589 nm lies above the direct gap, so the index there is the real part of a complex one, which we haven't tested and which can change fast with the wavelength. The mean index doesn't rise from 656 nm to 486, where it is 4.93 and 4.66, so it has no Abbe number.", "Sunlight (AM1.5G) offers 51.3 mA/cm² above the band gap of 0.94 eV, of which a film 500 nm thick on a mirror, with no reflection at its front, absorbs 41.9 by direct transitions. With only the radiative loss of a perfect absorber with that gap, a film's efficiency would be 25.1%.", "Without the coupling, by the same functional and shift, absorption would reach 1 per μm at 1.52 eV, which is 0.37 eV above its band gap of 1.15 eV; the spread between polarisations would be 0.12 eV; at 589 nm the absorption would be 26 per μm and the index 5.43; a film's efficiency would be 21.7%."]}, "run_times": {"this_property": ["r²SCAN single point, 2 runs (8 atoms): 8 s (36 k-points) and 20 s (168 k-points) on 4 vCPUs (Intel Xeon).", "r²SCAN single point with band energies, 4 runs (8 atoms, 36 k-points): from 10 s (bands at 17 k-points) to 24 s (bands at 110 k-points) on 4 vCPUs (Intel Xeon), summing to 63 s.", "HSE06 single point with band energies (8 atoms, 72 k-points, bands at 12 k-points): 32 s on 16 vCPUs (Intel Xeon).", "r²SCAN+SOC single point with band energies (8 atoms, 36 k-points, with a search for the band edges over many further k-points): 8 s on 16 vCPUs (Intel Xeon).", "r²SCAN+SOC single point with independent-particle optics (8 atoms, 180 k-points, 1,440-point k-mesh for the optics, 198 bands): 6.1 min on 16 vCPUs (Intel Xeon).", "r²SCAN single point with independent-particle optics (8 atoms, 180 k-points, 1,440-point k-mesh for the optics, 99 bands): 65 s on 16 vCPUs (Intel Xeon).", "r²SCAN single point with independent-particle optics (8 atoms, 72 k-points, 36-point k-mesh for the optics, 99 bands, k·p interpolation between the k-points): 55 s on 4 vCPUs (Intel Xeon).", "Together these used 2.3 vCPU-hours."]}}